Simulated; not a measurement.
{"material": "amorphous Sb₃₃In₁₄Te₅₃", "family": "selector and phase-change alloys", "design": {"base": "Te", "second": "In", "second_percent": 14, "third": "Sb", "third_percent": 33, "fourth": null, "fourth_percent": 0}, "nominal_atomic_percent": {"In": 14.0, "Sb": 33.0, "Te": 53.0}, "method": "One cell of this glass, which learned potentials quenched from the melt and DFT then relaxed. One cell's values scatter about the glass's. The melts were cooled under a load, which was chosen to bring six trial glasses near their measured densities. So fast a quench leaves more disorder than a real glass has, and the composition may really crystallise or unmix. VASP then calculated the cells in r²SCAN+rVV10 at one k-point, without spin. A cell counts as relaxed if no force is over 0.15 eV/Å. A learned potential proposes how the ions follow a strain or a field, and directions in which it slides are pinned. That can leave one cell's modulus a fifth too high. The moduli are Voigt's averages, an upper bound. Neighbours are counted within 0.4 Å of the sum of their covalent radii but not across four-membered rings, and their means are over the atoms. The mean bond length averages each kind of bond's median. The formation energy is from the elements' crystals and molecules, whose runs had their own cutoff and k-meshes, with no correction. The electrons' responses are plain r²SCAN's. The spectrum is of independent electrons on a finer mesh, with the empty bands raised by HSE06's shift. Tauc's line is fitted where α is 100,000 to 400,000 per cm. The index is at 1550 nm, from that spectrum alone. The index leaves out the defects' absorption, below the Tauc gap or under 0.25 eV in r²SCAN. A nearly gapless cell's index can be a fifth from the others'.", "check_against_measurements": {"summary": "Against measurements on chalcogenide films and glasses, this method's mean error, and its root-mean-square error in a change, were: density 3% low and 4% (32 cases, and 1 with no value); Young's modulus 14% low and 20% (32 cases); index 7% high and 11% (18 cases); dielectric constant κ 4% high and 24% (8 cases, and 2 with no value); Tauc gap 22% low and 29% (27 cases). Over amorphous materials of all sorts, they were 1% high and 2% for 50 bond lengths, and 1% high and 13% for 53 coordination numbers. Between like materials the Tauc gap did no better than predicting no change. There were too few cases to judge dielectric constant κ. No formation energy or thermal conductivity was compared.", "properties": {"density": {"bar": "met", "least_change_taken_as_resolved": "10%"}, "Young's modulus": {"bar": "missed, with an error in a change of 20%, against a bar of 13% and 44% for predicting no change", "least_change_taken_as_resolved": "22%"}, "refractive index": {"bar": "missed, with an error in a change of 11%, against a bar of 3.5% and 22% for predicting no change", "least_change_taken_as_resolved": "13%"}, "mean bond length": {"bar": "missed, with an error in a change of 2.7% among films, against a bar of 2% and 22% for predicting no change", "least_change_taken_as_resolved": "4%"}, "mean coordination number": {"bar": "missed, with an error in a change of 13% (15% among films), against a bar of 10% and 69% for predicting no change", "least_change_taken_as_resolved": "17%"}}, "failed": {"Tauc gap, between like materials": "an error in a change of 29%, against a bar of 9% and 24% for predicting no change"}}, "atoms_in_the_cell": {"In": 14, "Sb": 34, "Te": 54}, "density_g_per_cm3": 5.923, "youngs_modulus_gpa": 25.21, "mean_coordination": 2.941, "mean_bond_length_angstrom": 2.895, "formation_energy_ev_per_atom": -0.093, "refractive_index": 4.869, "tauc_gap_ev": 0.688, "bulk_modulus_gpa": 20.163, "shear_modulus_gpa": 9.759, "electronic_dielectric_constant": 18.34, "hse06_gap_between_levels_at_gamma_ev": 0.82, "failures": [], "structure_from_the_learned_potential": {"cubic_cell_side_angstrom": 15.026, "positions_angstrom": {"In": [[10.96, 6.043, 8.896], [14.927, 10.53, 3.942], [10.949, 2.004, 4.603], [8.853, 5.419, 1.618], [14.628, 0.329, 2.872], [14.569, 2.419, 5.997], [6.55, 12.626, 12.68], [0.232, 11.464, 11.058], [3.963, 6.064, 7.074], [5.622, 5.633, 0.016], [13.153, 4.215, 2.269], [8.187, 6.997, 5.768], [0.023, 7.882, 0.42], [3.743, 0.721, 4.261]], "Sb": [[10.294, 10.664, 5.324], [4.018, 2.06, 0.021], [4.086, 10.149, 2.211], [5.399, 9.705, 6.208], [11.519, 10.887, 13.522], [11.156, 1.367, 9.42], [1.605, 14.824, 11.12], [10.076, 7.899, 10.908], [14.747, 2.496, 14.007], [7.053, 14.069, 4.907], [7.86, 13.429, 9.02], [0.668, 13.706, 6.929], [7.445, 7.633, 9.656], [2.836, 12.703, 1.617], [6.778, 1.868, 11.939], [14.793, 5.219, 12.099], [7.915, 9.081, 14.256], [0.041, 13.428, 13.076], [0.002, 12.514, 1.979], [11.629, 4.944, 13.326], [9.337, 14.151, 6.667], [0.932, 9.188, 7.356], [14.082, 8.132, 9.328], [1.82, 6.849, 3.476], [3.959, 9.84, 12.872], [6.881, 2.508, 2.899], [10.036, 13.719, 10.956], [3.424, 6.36, 10.728], [2.578, 12.285, 13.838], [5.289, 12.679, 6.899], [10.614, 2.206, 13.649], [4.071, 13.842, 9.351], [0.522, 2.424, 8.644], [9.454, 12.431, 1.594]], "Te": [[2.945, 8.212, 0.509], [5.753, 6.939, 12.529], [1.854, 11.761, 8.663], [4.469, 4.229, 9.14], [1.456, 2.344, 3.866], [5.52, 6.772, 4.829], [13.014, 0.076, 5.328], [14.176, 7.893, 3.213], [11.474, 6.072, 0.917], [4.17, 14.429, 12.962], [12.644, 3.807, 9.466], [9.325, 2.986, 11.053], [6.38, 0.816, 9.27], [0.688, 5.705, 9.416], [11.385, 13.456, 14.659], [2.72, 0.814, 7.584], [7.023, 7.614, 1.569], [1.836, 2.475, 11.892], [5.867, 1.963, 5.586], [7.774, 11.237, 4.092], [8.851, 4.428, 4.196], [6.397, 11.352, 0.162], [4.158, 4.227, 1.955], [9.383, 1.922, 7.094], [14.249, 14.944, 9.205], [13.846, 11.112, 6.412], [8.124, 14.896, 13.334], [1.501, 0.744, 0.391], [0.534, 5.001, 1.144], [3.916, 8.619, 8.413], [11.455, 12.532, 8.697], [12.838, 1.029, 12.262], [3.204, 13.036, 4.963], [2.561, 9.535, 4.562], [12.639, 4.307, 5.016], [12.629, 10.661, 10.372], [12.614, 1.661, 1.239], [8.286, 5.334, 8.088], [10.308, 8.027, 4.253], [9.151, 0.589, 2.887], [10.2, 9.732, 0.851], [5.371, 11.12, 10.633], [9.084, 6.112, 12.839], [2.367, 5.481, 13.218], [1.273, 5.903, 6.13], [1.572, 9.044, 11.671], [12.392, 7.66, 7.126], [5.274, 0.216, 1.77], [13.562, 7.693, 12.96], [7.686, 3.509, 14.889], [11.656, 12.152, 3.344], [9.095, 11.118, 11.846], [14.417, 10.672, 14.871], [7.948, 9.519, 7.585]]}}, "structure_relaxed_by_dft": {"cubic_cell_side_angstrom": 15.245, "positions_angstrom": {"In": [[11.34, 6.325, 9.007], [15.185, 10.775, 3.771], [10.907, 2.149, 4.862], [9.028, 5.48, 1.792], [15.013, 0.056, 3.235], [14.615, 2.532, 6.136], [6.704, 12.814, 12.868], [0.065, 11.688, 11.217], [4.026, 6.258, 7.268], [5.808, 5.744, 0.127], [13.393, 4.193, 2.289], [8.327, 7.063, 5.917], [0.004, 7.88, 0.236], [3.599, 0.874, 4.69]], "Sb": [[10.322, 10.736, 5.365], [4.075, 2.026, 0.014], [4.088, 10.301, 1.957], [5.481, 9.82, 6.309], [11.529, 10.854, 13.615], [11.226, 1.192, 9.778], [1.465, 15.123, 11.141], [10.438, 8.017, 11.18], [15.036, 2.615, 14.255], [7.084, 14.239, 5.02], [7.987, 13.458, 9.143], [0.646, 14.001, 7.022], [7.767, 7.812, 9.904], [2.717, 12.844, 1.47], [7.027, 1.731, 12.02], [15.036, 5.159, 12.054], [7.988, 9.115, 14.445], [0.011, 13.738, 13.188], [15.085, 12.573, 1.599], [11.835, 4.887, 13.666], [9.385, 14.259, 6.756], [1.068, 9.359, 7.256], [14.5, 8.283, 9.318], [1.913, 7.117, 3.465], [3.982, 10.141, 12.924], [6.897, 2.485, 2.949], [10.278, 13.854, 10.84], [3.636, 6.524, 11.014], [2.599, 12.603, 13.881], [5.238, 12.875, 6.956], [10.835, 2.144, 14.1], [3.995, 14.108, 9.418], [0.047, 2.731, 8.908], [9.681, 12.497, 1.629]], "Te": [[2.963, 8.204, 0.423], [5.914, 7.159, 12.884], [1.761, 12.034, 8.804], [4.721, 4.479, 9.353], [1.416, 2.573, 4.123], [5.605, 6.914, 5.012], [13.017, 0.251, 5.56], [14.469, 8.07, 3.14], [11.679, 6.103, 0.986], [4.371, 14.642, 13.185], [12.809, 4.097, 10.006], [9.54, 2.962, 11.324], [6.514, 0.648, 9.42], [0.944, 5.859, 9.541], [11.49, 13.444, 14.734], [2.625, 0.912, 7.789], [7.199, 7.654, 1.754], [1.878, 2.487, 12.07], [6.015, 1.892, 5.705], [7.848, 11.383, 4.108], [8.856, 4.459, 4.387], [6.471, 11.389, 0.084], [4.225, 4.252, 1.925], [9.432, 1.76, 7.405], [14.381, 15.227, 9.346], [14.157, 11.361, 6.288], [8.493, 14.978, 13.332], [1.503, 0.913, 0.515], [0.576, 5.086, 1.163], [3.893, 8.885, 8.504], [11.669, 12.597, 8.612], [13.043, 1.075, 12.556], [3.126, 13.312, 5.076], [2.66, 9.809, 4.44], [12.754, 4.423, 5.026], [12.776, 10.72, 10.336], [12.948, 1.634, 1.214], [8.604, 5.531, 8.306], [10.406, 8.071, 4.348], [9.263, 0.637, 3.021], [10.345, 9.806, 0.822], [5.378, 11.422, 10.756], [9.332, 6.093, 13.004], [2.455, 5.478, 13.347], [1.339, 6.314, 6.212], [1.597, 9.328, 11.73], [12.765, 7.809, 7.126], [5.105, 0.274, 2.023], [13.803, 7.584, 12.911], [7.868, 3.64, 15.215], [11.837, 12.225, 3.466], [8.995, 10.921, 12.124], [14.57, 10.613, 14.834], [8.062, 9.664, 7.73]]}}, "run_times": ["melt and quench on a learned NEP in LAMMPS, and an anneal on PET-MAD-S 1.6, 6 runs (98 to 102 atoms): 880 to 1,275 s each on 4 vCPUs (AMD EPYC).", "r²SCAN+rVV10 relaxation in VASP, 6 runs (98 to 102 atoms): 653 to 1,547 s each on 16 vCPUs (AMD EPYC, Intel Xeon).", "r²SCAN response to a field in VASP, with no result, 3 runs: 107 to 13,327 s each on 16 vCPUs (AMD EPYC).", "r²SCAN+rVV10 elastic constants in VASP, 6 runs (98 to 102 atoms): 657 to 1,647 s each on 16 vCPUs (AMD EPYC, Intel Xeon).", "HSE06 levels in VASP, 4 runs (98 to 102 atoms): 213 to 387 s each on 16 vCPUs (AMD EPYC).", "r²SCAN optical spectrum in VASP, 4 runs (98 to 102 atoms): 444 to 790 s each on 16 vCPUs (Intel Xeon).", "r²SCAN response to a field in VASP (102 atoms): 2,151 s on 16 vCPUs (Intel Xeon).", "r²SCAN+rVV10 force constants in VASP (102 atoms): 891 s on 16 vCPUs (Intel Xeon)."]}